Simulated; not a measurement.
{"formula": "Ta2Pd5Pt5", "space_group": "C2/m", "property": "orbital make-up of the electronic states", "method": {"name": "r²SCAN, with Löwdin's projections of the states", "program": "our DFT code", "known_error": "In our tests on 61 crystals, our DFT code and VASP agreed within 0.05 eV on a centre and 1 point on a share nine times in ten, but another choice of orbitals often changes a share by 10 to 60% of itself, and typically moves a centre by 0.1 eV, or by 0.3 for an early metal's d and 0.7 for a metal's p."}, "notes": ["Our DFT code projects the states on free atoms' orbitals, made orthogonal by Löwdin's method, and our own script averages over energy, so counts and shares are approximate.", "A shell's centre is the mean energy of the middle 80% of its filled states, over all its element's atoms, and its marks are the means around their 10% and 90% points. Its count includes its share of the bonds, so a formally empty shell has one too.", "Energies are from the Fermi level, and states are counted down to −12 eV, or −17 for Ta 5d. A shell may have gaps between its marks, so its centre is a mean and needn't be a level. Weight in a distant band can pull a mark far out, and the centre too.", "Densities of states are of both spins, and are converged to about 5%, except beside narrow peaks and in dips. Those at the Fermi level are averaged over about 0.1 eV, so beside a steep edge they take in its tail.", "The rest of the states lies in shells that aren't named, such as most elements' outer s, or in no orbital, as between the atoms. Most metals' empty p shells aren't projected on, so their neighbours' counts and shares take in part of that weight.", "These states are calculated without spin–orbit coupling, which would split Pt 5d and Ta 5d."], "values": {"filled_shells": {"Ta 5d": {"electrons_per_atom": 3.7, "centre_eV": -3.75, "lower_mark_eV": -6.2, "upper_mark_eV": -1.0}, "Pd 4d": {"electrons_per_atom": 9.3, "centre_eV": -3.1, "lower_mark_eV": -5.5, "upper_mark_eV": -1.0}, "Pt 5d": {"electrons_per_atom": 8.9, "centre_eV": -3.63, "lower_mark_eV": -5.9, "upper_mark_eV": -1.1}}, "states_at_the_fermi_level_per_eV_per_atom": 0.45, "mean_states_per_eV_per_atom_in_ranges_from_the_fermi_level": {"−1.5 to 0 eV": 0.96, "−0.3 to 0 eV": 0.63, "0 to 0.3 eV": 0.34, "0 to 1.5 eV": 0.49}, "shares_at_the_fermi_level_percent": {"Pt 5d": 35, "Pd 4d": 31, "Ta 5d": 16, "the rest": 18}, "states_at_the_fermi_level_per_eV_per_atom_of_its_element": {"Ta 5d": 0.43, "Pd 4d": 0.34, "Pt 5d": 0.38}}, "structure": {"cell": {"a": 11.776, "b": 3.918, "c": 8.852, "beta": 115.78}, "sites": [["Ta", "4i", 0.0855, 0, 0.7548], ["Pd", "2a", 0, 0, 0], ["Pd", "4i", 0.1648, 0, 0.5017], ["Pd", "4i", 0.2553, 0, 0.254], ["Pt", "2d", 0, 0.5, 0.5], ["Pt", "4i", 0.3327, 0, 0.9979], ["Pt", "4i", 0.4247, 0, 0.7493]], "relaxed_in": "r²SCAN", "starting_structure": "a calculated one from the Alexandria database"}, "ground_state": {"method": "r²SCAN", "program": "our DFT code", "energy_above_hull_meV_per_atom": 0, "magnetic_order": "none"}, "notes_on_the_results": {"notes": ["Within 1.5 eV of the Fermi level the density of states, per eV and atom and averaged over about 0.1 eV, is highest (1.42) at the lower end of that range. Within 1.5 eV of the Fermi level it is lowest (0.30) at +0.20 eV."]}, "run_times": {"this_property": ["Our DFT code, r²SCAN single point with density of states (12 atoms, 10×10×10 k-mesh, 19×19×19 k-mesh for the density of states): 3.5 min on 16 vCPUs (AMD EPYC)."]}}